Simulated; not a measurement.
{"formula": "La2MgSi2", "space_group": "P4/mbm", "property": "electric field gradients and quadrupole couplings", "method": {"name": "r²SCAN", "program": "dft", "known_error": "In our tests on 74 crystals, 83 quadrupole couplings of various elements lay typically 10% from the measured ones, and within 25% four times in five, though small ones can be far off."}, "notes": ["The gradients are for atoms at rest. Vzz is the tensor's principal value of largest size. A coupling is the size of eQVzz/h, for the isotope's tabulated quadrupole moment Q (Stone, IAEA, INDC(NDS)-0833, 2021)."], "caution": "Some of these results are doubtful; see the notes after them.", "structure": {"cell": {"a": 7.533, "c": 4.499}, "sites": [["La", "4g", 0.1802, 0.6802, 0], ["Mg", "2b", 0, 0, 0.5], ["Si", "4h", 0.3874, 0.8874, 0.5]], "relaxed_in": "r²SCAN", "starting_structure": "a calculated one from the Materials Project"}, "values": {"sites": {"La": {"Vzz_1e21_V_per_m2": 8.84, "asymmetry": 0.38, "Vzz_axis": "at right angles to c", "isotope": "139La", "quadrupole_coupling_size_MHz": 44.0, "highest_NQR_line_MHz": 9.29}, "Mg": {"Vzz_1e21_V_per_m2": -0.11, "asymmetry": 0.0, "isotope": "25Mg", "quadrupole_coupling_size_MHz": 0.536, "highest_NQR_line_MHz": 0.161}, "Si": {"Vzz_1e21_V_per_m2": -3.07, "asymmetry": 0.46}}}, "ground_state": {"method": "r²SCAN", "program": "dft", "energy_above_hull_meV_per_atom": 0, "magnetic_order": "none"}, "notes_on_the_results": {"notes": ["At Mg and Si, a coarser mesh of k-points may change the gradient by up to a quarter, or by 0.04 × 10²¹ V/m² where it is small."]}, "run_times": {"this_property": ["r²SCAN single point with electric field gradients (10 atoms, 1,536 k-points): 13 s on 16 vCPUs (AMD EPYC).", "r²SCAN single point with electric field gradients (10 atoms, 720 k-points): 23 s on 4 vCPUs (AMD EPYC).", "Together these used 5.0 vCPU-minutes."]}}